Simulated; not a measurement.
{"formula": "Cu3Sn4O12", "space_group": "Im-3", "property": "phonon spectrum", "method": {"name": "harmonic phonons by finite displacements in r²SCAN", "program": "Our DFT code for the forces and phonopy 4.13 for the interpolation, with our own scripts for the force constants and sums", "known_error": "In our tests of r²SCAN, 11 of 136 crystals with a measured structure had an imaginary mode, and in 7 crystals whose lowest mode was at 20i to 73i cm⁻¹, VASP's lay within 9 cm⁻¹ of it."}, "notes": ["The electrons are smeared by 0.15 eV, which weakens any anomaly that comes from the Fermi surface.", "The zone's boundary is listed only where a wave doubles the cell.", "The k-points can move a metal's low modes far: in our tests a denser mesh raised one by half in one metal, and made a large imaginary one real in another.", "The spectrum is that of this magnetic state, and weak moments that the real metal lacks could hide an instability.", "A negative frequency is an imaginary one.", "Wavevectors q are in the reciprocal axes of the conventional cell.", "The values leave out spin–orbit coupling.", "The remaining notes are on the crystal's structure and ground state.", "Without a U, r²SCAN can turn an insulating oxide or halide with moments into a metal.", "r²SCAN can give a metal moments that are too large, or that the real one lacks, and can choose the wrong order."], "caution": "Some of these results are doubtful; see the notes after them.", "values": {"has_imaginary_modes": true, "most_imaginary_frequency_cm-1": -80, "most_imaginary_at": "q = (1/3, 1/3, 0)", "highest_frequency_cm-1": 696, "optical_frequencies_at_gamma_cm-1": [93, 141, 141, 141, 141, 141, 152, 152, 152, 163, 163, 163, 164, 164, 214, 214, 214, 247, 247, 247, 271, 271, 271, 340, 340, 340, 359, 359, 359, 371, 371, 390, 490, 490, 490, 521, 521, 521, 553, 553, 553, 572, 575, 600, 600, 600, 629, 629, 657, 657, 657, 669, 669, 669], "frequencies_at_zone_boundary_cm-1": {"N": [56, 62, 89, 90, 129, 132, 135, 136, 152, 154, 163, 170, 181, 187, 187, 189, 194, 204, 206, 212, 227, 235, 240, 264, 282, 294, 325, 325, 329, 339, 340, 345, 351, 358, 374, 406, 490, 506, 529, 535, 537, 543, 547, 563, 571, 572, 587, 595, 599, 601, 621, 630, 637, 681, 684, 685, 694], "H": [56, 56, 56, 102, 136, 136, 136, 141, 141, 173, 173, 173, 180, 180, 180, 186, 186, 186, 205, 205, 205, 239, 239, 239, 277, 303, 303, 303, 311, 311, 354, 354, 354, 410, 410, 459, 501, 501, 501, 528, 528, 539, 539, 539, 583, 583, 583, 599, 599, 599, 636, 636, 636, 682, 682, 682, 690]}, "dispersion_cm-1": {"(ζ, 0, 0)": {"ζ = 0": [0, 0, 0, 93, 141, 141, 141, 141, 141, 152, 152, 152, 163, 163, 163, 164, 164, 214, 214, 214, 247, 247, 247, 271, 271, 271, 340, 340, 340, 359, 359, 359, 371, 371, 390, 490, 490, 490, 521, 521, 521, 553, 553, 553, 573, 575, 600, 600, 600, 629, 629, 657, 657, 657, 669, 669, 669], "ζ = 1/6*": [-15, 24, 28, 95, 116, 140, 140, 143, 144, 147, 149, 150, 164, 166, 166, 178, 203, 212, 212, 217, 243, 244, 246, 269, 270, 271, 337, 337, 339, 352, 356, 358, 370, 374, 389, 489, 492, 496, 513, 518, 520, 525, 552, 556, 575, 594, 595, 599, 600, 622, 629, 650, 656, 661, 670, 673, 674], "ζ = 1/2*": [56, 68, 69, 84, 97, 133, 138, 138, 150, 159, 164, 168, 171, 173, 190, 192, 201, 204, 212, 222, 224, 237, 257, 259, 268, 286, 313, 321, 325, 340, 351, 353, 356, 366, 397, 449, 488, 501, 508, 521, 537, 543, 554, 556, 563, 583, 588, 597, 598, 607, 625, 632, 651, 677, 678, 682, 689], "ζ = 1": [56, 56, 56, 102, 136, 136, 136, 141, 141, 173, 173, 173, 180, 180, 180, 186, 186, 186, 205, 205, 205, 239, 239, 239, 277, 303, 303, 303, 311, 311, 354, 354, 354, 410, 410, 459, 501, 501, 501, 528, 528, 539, 539, 539, 583, 583, 583, 599, 599, 599, 636, 636, 636, 682, 682, 682, 690]}, "(ζ, ζ, 0)": {"ζ = 0": [0, 0, 0, 93, 141, 141, 141, 141, 141, 152, 152, 152, 163, 163, 163, 164, 164, 214, 214, 214, 247, 247, 247, 271, 271, 271, 340, 340, 340, 359, 359, 359, 371, 371, 390, 490, 490, 490, 521, 521, 521, 553, 553, 553, 573, 575, 600, 600, 600, 629, 629, 657, 657, 657, 669, 669, 669], "ζ = 1/4*": [-55, 52, 72, 100, 117, 132, 138, 141, 147, 149, 152, 162, 164, 170, 173, 198, 200, 209, 221, 235, 240, 241, 251, 262, 267, 274, 330, 333, 334, 344, 348, 352, 366, 372, 383, 448, 491, 501, 506, 519, 529, 534, 554, 563, 573, 583, 590, 598, 604, 615, 624, 644, 646, 673, 677, 678, 685], "ζ = 1/2": [56, 62, 89, 90, 129, 132, 135, 136, 152, 154, 163, 170, 181, 187, 187, 189, 194, 204, 206, 212, 227, 235, 240, 264, 282, 294, 325, 325, 329, 339, 340, 345, 351, 358, 374, 406, 490, 506, 529, 535, 537, 543, 547, 563, 571, 572, 587, 595, 599, 601, 621, 630, 637, 681, 684, 685, 694]}, "(ζ, ζ, ζ)": {"ζ = 0": [0, 0, 0, 93, 141, 141, 141, 141, 141, 152, 152, 152, 163, 163, 163, 164, 164, 214, 214, 214, 247, 247, 247, 271, 271, 271, 340, 340, 340, 359, 359, 359, 371, 371, 390, 490, 490, 490, 521, 521, 521, 553, 553, 553, 573, 575, 600, 600, 600, 629, 629, 657, 657, 657, 669, 669, 669], "ζ = 1/4*": [-44, -44, 109, 118, 118, 121, 141, 145, 145, 155, 155, 159, 167, 167, 170, 197, 197, 206, 229, 229, 239, 242, 260, 260, 273, 273, 332, 332, 332, 339, 347, 347, 368, 368, 376, 416, 501, 501, 505, 527, 527, 540, 563, 563, 568, 583, 583, 591, 599, 618, 618, 642, 642, 670, 684, 686, 686], "ζ = 1/2*": [66, 66, 66, 106, 106, 139, 139, 139, 153, 157, 157, 157, 178, 178, 178, 202, 202, 202, 215, 232, 232, 239, 239, 239, 317, 317, 317, 329, 329, 329, 340, 340, 351, 351, 351, 356, 523, 523, 523, 530, 530, 545, 545, 545, 560, 582, 582, 582, 611, 611, 611, 629, 629, 674, 696, 696, 696], "ζ = 1": [56, 56, 56, 102, 136, 136, 136, 141, 141, 173, 173, 173, 180, 180, 180, 186, 186, 186, 205, 205, 205, 239, 239, 239, 277, 303, 303, 303, 311, 311, 354, 354, 354, 410, 410, 459, 501, 501, 501, 528, 528, 539, 539, 539, 583, 583, 583, 599, 599, 599, 636, 636, 636, 682, 682, 682, 690]}}, "density_of_states": {"bin_width_cm-1": 40, "percent_of_modes": [1, 2, 4, 10, 11, 9, 5, 4, 10, 4, 1, 0, 5, 8, 9, 6, 3, 5], "percent_imaginary": 0.8}, "mean_frequency_cm-1": null, "zero_point_energy_meV_per_atom": null, "vibrational_entropy_J_per_K_mol_atoms": null, "isochoric_heat_capacity_J_per_K_mol_atoms": null}, "structure": {"cell": {"a": 7.586}, "sites": [["Cu", "6b", 0, 0.5, 0.5], ["Sn", "8c", 0.25, 0.25, 0.25], ["O", "24g", 0, 0.1726, 0.3235]], "relaxed_in": "r²SCAN", "starting_structure": "a calculated one from the Materials Project"}, "ground_state": {"method": "r²SCAN", "program": "our DFT code", "energy_above_hull_meV_per_atom": 69, "magnetic_order": "ferromagnetic", "kind_of_order_is_decided_in_this_method": false}, "notes_on_the_results": {"notes": ["The force constants are from frozen waves at 3 distinct wavevectors, on a superlattice that is at least 13 Å across. One more wave was calculated, where the interpolation was imaginary.", "The imaginary modes weren't calculated again with more k-points, although too few can make one where the bands are steep.", "There are imaginary modes at 1 of the 4 wavevectors that were calculated. The lowest calculated mode is 80i cm⁻¹ at q = (1/3, 1/3, 0). It has 53% of its kinetic energy on Sn, 36% on O and 11% on Cu, and moves the atoms mostly across the wavevector. O moves furthest. So in r²SCAN the crystal would distort at 0 K, but that functional can invent such a mode in a magnetic metal. In our test it gave a stable ferromagnet (hcp Co) a mode of about 250i cm⁻¹ in two codes, where PBEsol has a real one at 266 cm⁻¹.", "The sums over the modes don't count as values, since they need every mode to be real. With every imaginary mode, which is 0.8% of all, taken as a real one of the same size, the sums over the zone give a mean frequency of 359 cm⁻¹, a zero-point energy of 66.8 meV per atom, and at 298 K an entropy of 19.5 and a heat capacity of 19.0 J/(K·mol of atoms).", "It's calculated as a metal, without LO–TO splitting, so if the real crystal has a gap, the top of each band of modes may be too low.", "The forces are those of its calculated ferromagnetic order at 0 K.", "The dispersion's lines are in the reciprocal axes of the conventional cell, and run from Γ up to the wave that doubles the primitive cell. A point with * is interpolated, which is least sure for the lowest branches, and can make a real mode imaginary. Here the interpolation may well make the lowest modes too soft.", "The remaining notes are on the crystal's structure and ground state.", "The magnetic order is undecided, since the lowest states are too close to rank with confidence."]}, "run_times": {"this_property": ["Our DFT code, r²SCAN single point, 62 runs (spin-polarised): from 20 s (19 atoms, 8×8×8 k-mesh) to 13 min (57 atoms, 147 k-points) on 16 vCPUs, summing to 7.9 h.", "phonopy, phonon spectrum and thermal properties from given force constants (19 atoms): 2 s on 4 vCPUs (Intel Xeon).", "phonopy, phonon density of states from given force constants (19 atoms): 2 s on 4 vCPUs (Intel Xeon).", "phonopy, phonon dispersion from given force constants (19 atoms): 2 s on 4 vCPUs (Intel Xeon).", "Together these used 127 vCPU-hours."]}}